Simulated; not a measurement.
{"formula": "Mg4ZrN4", "space_group": "P-1", "property": "point defect", "of": {"defect": "S on N's site", "site": ["N", "2i", 0.3465, 0.3388, 0.4947]}, "method": {"name": "r²SCAN supercell at one k-point, searched from several starting structures in PBEsol, corrected for its size, and set against HSE06's band edges", "program": "VASP 6.6.1, with our DFT code for the band edges and the permittivity, and pydefect 0.10.1 for the correction"}, "notes": ["Aligned by the mean electrostatic potential, HSE06's valence-band top lies 0.59 eV below r²SCAN's, and its conduction-band bottom 0.04 eV below r²SCAN's, whose gap is 1.85 eV with the supercell's settings. Unless it is said below, a deep level stays put while those edges move, so its depth changes by that edge's shift.", "The remaining notes are on the crystal's structure and ground state.", "The gap in r²SCAN is typically 20 to 30% too narrow, by our tests."], "caution": "Some of these results are doubtful; see the notes after them.", "structure": {"cell": {"a": 5.596, "b": 5.639, "c": 8.385, "alpha": 70.53, "beta": 81.18, "gamma": 67.37}, "sites": [["Mg", "2i", 0.2175, 0.3341, 0.2824], ["Mg", "2i", 0.2402, 0.5535, 0.9287], ["Mg", "2i", 0.2445, 0.9963, 0.0808], ["Mg", "2i", 0.2572, 0.7359, 0.5003], ["Zr", "2i", 0.2306, 0.1092, 0.7172], ["N", "2i", 0.0056, 0.0846, 0.3043], ["N", "2i", 0.0219, 0.3168, 0.8826], ["N", "2i", 0.3465, 0.3388, 0.4947], ["N", "2i", 0.4952, 0.8009, 0.8993]], "relaxed_in": "r²SCAN", "starting_structure": "a calculated one from the Materials Project"}, "values": {"host_band_gap_eV": 2.41, "stable_charges": [1, 0], "transition_levels": [{"charges": "+1/0", "above_valence_band_eV": 2.38, "below_conduction_band_eV": 0.03, "kind": "shallow donor"}], "formation_energy_with_fermi_level_at_valence_band_top_eV": {"+1": -1.16, "0": 1.22}, "formation_energy_with_fermi_level_in_mid_gap_eV": 0.04, "growth_for_these_energies": {"favours_the_defect": "most", "chemical_potentials_from_elements_at_0_K_eV": {"S": -3.35, "N": -2.31}, "in_equilibrium_with": ["the phases into which the crystal would decompose, in its place", "elemental Mg", "solid Mg₃N₂ from the Materials Project", "solid MgS from the Materials Project"]}}, "ground_state": {"method": "r²SCAN", "program": "our DFT code", "energy_above_hull_meV_per_atom": 115, "magnetic_order": "none"}, "notes_on_the_results": {"notes": ["Charges from +1 to −1 were calculated, in a supercell of 72 atoms whose images lie 10.4 Å apart. There, at one mean-value k-point, away from Γ, VASP relaxed twelve defect structures with PBEsol, and then, with r²SCAN, the best at each charge that the defect held. A relaxation stops, often at its first step in the second functional, once it is predicted to gain under 4 meV more in the first or 8 meV in the second, and that gain is counted. One that runs out of steps may have up to 50 meV left. The size correction (after Kumagai and Oba) uses a static permittivity of 12.3 to 16.7 by axis. Of three sites it is on the one that is lowest at a charge of +1, by 0.58 and 0.62 eV in PBEsol. Its other charges were started only there, and on another site its levels may differ. Of the four sites that N has, only three were calculated.", "The level (+1/0) is shallow: no deeper state of its electron was found by a search that began in PBEsol, and a hydrogen-like model with a calculated band mass of 0.38 free-electron masses binds it by roughly 0.026 eV.", "At a charge of +1, it has 3 Mg at 2.28 to 2.41 Å and 1 Zr at 2.47 Å, where N had 3 Mg at 2.03 to 2.11 Å and 1 Zr at 2.06 Å.", "These energies put the crystal 115 meV per atom above its competing phases of other formulas, so it is taken as level with them, which narrows the chemical potentials' range or fixes them.", "At a charge of −1 the extra electrons spread widely from each of the search's usual starting structures that settled in PBEsol, whose conduction band lies too low. So four distorted starting structures were relaxed again at a k-point where that band lies 0.51 eV higher. None gave a settled structure with those electrons localised in the gap. A DX centre isn't ruled out.", "N₂ is taken as no richer than at 1000 K and 1 bar, and all else is at 0 K. With the Fermi level less than 1.16 eV above the valence-band top its energy is below zero, so it would form until it had pushed the Fermi level back. No growth is in equilibrium with so unstable a crystal. Its own atoms' chemical potentials are on average 0.12 eV higher than those that are used, and one element's may be many times that, which would shift the formation energies, but not the levels.", "Only the nearest neighbours are listed, so longer bonds may be left out. HSE06 often makes so wide a gap too narrow, by a few tenths of an eV or, in the widest, by over 2 eV, so levels may lie further from one edge or both than is given, and one just inside the true gap may be missed. The edges' error also passes into the formation energies of charged states, and of those with a shallow or localised carrier."], "on_the_method": {"known_error": "Twenty donors' levels were 0.15 eV from measured ones on average, but the seven deeper than 0.1 eV were 0.4 off and the worst 1.4; formation energies were 0.5 eV off for Schottky and Frenkel pairs, nearly all in halides, and a like calculation of neutral oxygen vacancies was 0.8 eV off."}}, "run_times": {"this_property": ["Our DFT code, r²SCAN single point (18 atoms, 48 k-points): 8 s on 4 vCPUs (AMD EPYC 9R45).", "Our DFT code, HSE06 single point with band energies (18 atoms, 48 k-points, bands at 2 k-points): 1.9 min on 16 vCPUs (AMD EPYC).", "Our DFT code, r²SCAN single point with band energies (18 atoms, 90 k-points, bands at 4 k-points): 8 s on 16 vCPUs (AMD EPYC).", "Our DFT code, r²SCAN DFPT Γ-point phonons, permittivity and Born charges with their ground state (18 atoms, 75 k-points, further k-points of its own for the field's response): 71 s on 16 vCPUs (AMD EPYC).", "pydefect, finite-size charge corrections, 11 runs: 2 to 3 s each on 4 vCPUs, summing to 26 s.", "Its runs, timed or not, include those on the perfect crystal, and any on an element, but not those behind its hull of competing phases."]}}